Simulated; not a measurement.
{"formula": "Ba2InO3I", "space_group": "P4/nmm", "property": "electric field gradients and quadrupole couplings", "method": {"name": "r²SCAN+rVV10", "program": "dft", "known_error": "In our tests on 74 crystals, 83 quadrupole couplings of various elements lay typically 10% from the measured ones, and within 25% four times in five, though small ones can be far off."}, "notes": ["The gradients are for atoms at rest. Vzz is the tensor's principal value of largest size. A coupling is the size of eQVzz/h, for the isotope's tabulated quadrupole moment Q (Stone, IAEA, INDC(NDS)-0833, 2021). A site's number counts its element's sites in the structure's order.", "Spin–orbit coupling is left out, which can move the gradients at and beside In and I. In our tests it moved some heavy elements' by next to nothing, and Bi's in Bi₂Se₃ by over half.", "The remaining notes are on the crystal's structure and ground state.", "The gap of an oxide of Zn, Cd, In or tetravalent Sn in r²SCAN+rVV10 is often half the real one.", "With spin–orbit coupling a gap in r²SCAN+rVV10 is usually too narrow, so it needn't be nearer the real one than the gap without."], "values": {"sites": {"Ba1": {"Vzz_1e21_V_per_m2": -10.2, "asymmetry": 0.0, "isotope": "137Ba", "quadrupole_coupling_size_MHz": 58.1, "highest_NQR_line_MHz": 29.1}, "Ba2": {"Vzz_1e21_V_per_m2": 0.038, "asymmetry": 0.0, "isotope": "137Ba", "quadrupole_coupling_size_MHz": 0.215, "highest_NQR_line_MHz": 0.108}, "In": {"Vzz_1e21_V_per_m2": 3.22, "asymmetry": 0.0, "isotope": "115In", "quadrupole_coupling_size_MHz": 60.2, "highest_NQR_line_MHz": 10.0}, "O1": {"Vzz_1e21_V_per_m2": 3.28, "asymmetry": 0.0, "isotope": "17O", "quadrupole_coupling_size_MHz": 2.03, "highest_NQR_line_MHz": 0.609}, "O2": {"Vzz_1e21_V_per_m2": 8.61, "asymmetry": 0.27, "isotope": "17O", "quadrupole_coupling_size_MHz": 5.33, "highest_NQR_line_MHz": 1.58}, "I": {"Vzz_1e21_V_per_m2": 9.8, "asymmetry": 0.0, "Vzz_axis": "along c (towards a neighbouring In)", "isotope": "127I", "quadrupole_coupling_size_MHz": 163, "highest_NQR_line_MHz": 48.9}}}, "structure": {"origin_choice": 2, "cell": {"a": 4.26, "c": 16.757}, "sites": [["Ba", "2c", 0.25, 0.25, 0.0845], ["Ba", "2c", 0.25, 0.25, 0.3116], ["In", "2c", 0.25, 0.25, 0.8096], ["O", "2c", 0.25, 0.25, 0.9338], ["O", "4f", 0.75, 0.25, 0.2104], ["I", "2c", 0.25, 0.25, 0.5869]], "relaxed_in": "r²SCAN+rVV10", "starting_structure": "a calculated one, made by putting other elements into a structure from the Materials Project or the Crystallography Open Database and relaxing it with the learned potential PET-OMat"}, "ground_state": {"method": "r²SCAN+rVV10", "program": "dft", "energy_above_hull_meV_per_atom": 0, "magnetic_order": "none"}, "notes_on_the_results": {"notes": ["By Löwdin's projections, I's p orbital along the axis of Vzz holds 1.74 electrons, and the two across it 1.77 each on average. These counts move charge from anions to cations, so they compare only between sites with like neighbours, and to about 0.03 electron. In our tests an imbalance of under 0.2 electron followed the gradient poorly."]}, "run_times": {"this_property": ["r²SCAN+rVV10 single point with electric field gradients (14 atoms, 144 k-points): 42 s on 4 vCPUs (Intel Xeon).", "r²SCAN+rVV10 single point (14 atoms, 144 k-points): 74 s on 4 vCPUs (Intel Xeon).", "Together these used 7.7 vCPU-minutes."]}}